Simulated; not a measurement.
{"formula": "PrAsS", "space_group": "Pnma", "property": "band gap", "method": {"name": "HSE06, without phonons or spin–orbit coupling", "program": "our DFT code", "known_error": "In our tests HSE06 closed several narrow gaps, of up to 0.3 eV, and an optical one of 0.75 eV. A zero can also be false where the real crystal has a lower symmetry."}, "notes": ["The calculation keeps the crystal's symmetry, so it could miss a gap that needs orbitals or charges to order, or atoms to pair.", "The remaining notes are on the crystal's structure and ground state.", "Pr is calculated as trivalent, with its 4f electrons held in the core, so their moment and levels are left out. Its PAW file is pslibrary's, regenerated with an added f projector that was set by agreement with VASP."], "caution": "The crystal's structure or ground state is in some doubt; see the notes after the results.", "structure": {"cell": {"a": 17.693, "b": 3.935, "c": 4.015}, "sites": [["Pr", "4c", 0.1454, 0.25, 0.2298], ["As", "4c", 0.002, 0.25, 0.7038], ["S", "4c", 0.3132, 0.25, 0.2326]], "relaxed_in": "r²SCAN", "starting_structure": "a calculated one from the Materials Project"}, "values": {"band_gap_eV": 0.0}, "ground_state": {"method": "r²SCAN", "program": "our DFT code", "energy_above_hull_meV_per_atom": 0, "band_gap_eV": 0.0, "magnetic_order_without_4f_moments": "none"}, "notes_on_the_results": {"notes": ["The bands touch, cross or nearly do, so any gap is under 0.05 eV.", "The band edges aren't followed once the gap has closed, so how far the bands overlap or have crossed is unknown.", "The remaining notes are on the crystal's structure and ground state.", "Learned potentials relaxed some other structures of this formula and put them higher, and DFT didn't calculate them, so one may still be lower.", "The ground state's bands, in r²SCAN, touch or overlap only slightly, and that functional can close a real gap."]}, "run_times": {"this_property": ["Our DFT code, HSE06 single point with band energies, 5 runs (12 atoms, 50 k-points): from 4.7 min to 5.1 min (both of those: bands at 7 k-points) on 16 vCPUs (AMD EPYC), summing to 25 min."]}}